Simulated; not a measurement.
{"formula": "SrIrF6", "space_group": "Fm-3m", "property": "Bader charges", "method": {"name": "r²SCAN, with Bader's analysis of the density", "program": "our DFT code", "known_error": "In our tests on over 100 crystals, our DFT code's and VASP's mean charges of an element differed by 0.01 e in the median, and by about 0.3 e at most, in perchlorates, where our DFT code's match a calculation with all the electrons."}, "notes": ["A Bader charge is not an oxidation state: in a salt it's usually smaller, and in an alloy it also counts how the atoms share the space.", "Our own script averages the atoms' charges, and gives any maximum of the density on a bond between two like atoms of a non-metal or metalloid to those atoms.", "The values leave out spin–orbit coupling.", "The remaining notes are on the crystal's structure and ground state.", "With spin–orbit coupling a gap in r²SCAN is usually too narrow, so it needn't be nearer the real one than the gap without.", "The magnetic orders were compared without spin–orbit coupling, which is strong on Ir, and can change which is lowest.", "r²SCAN can choose the wrong magnetic order, or give one to a crystal that really has none."], "caution": "The crystal's structure or ground state is in some doubt; see the notes after the results.", "structure": {"cell": {"a": 8.681}, "sites": [["Sr", "4a", 0, 0, 0], ["Ir", "4b", 0.5, 0.5, 0.5], ["F", "24e", 0.2766, 0, 0]], "relaxed_in": "r²SCAN", "starting_structure": "a calculated one from the Alexandria database"}, "values": {"mean_charges_e": {"Sr": 1.77, "Ir": 2.23, "F": -0.67}, "mean_basin_volumes_Å3": {"Sr": 17.8, "Ir": 12.2, "F": 16.8}}, "ground_state": {"method": "r²SCAN", "program": "our DFT code", "energy_above_hull_meV_per_atom": 47, "magnetic_order": "ferromagnetic", "kind_of_order_is_decided_in_this_method": false}, "notes_on_the_results": {"notes": ["The basins leave out 20% of the cell, where the density is under 0.001 electrons per bohr³.", "The remaining notes are on the crystal's structure and ground state.", "The crystal lies 47 meV per atom above another structure of this formula, one built by analogy with a form of BaIrF₆, in space group P-1.", "The magnetic order is undecided, since the lowest states are too close to rank with confidence.", "The gap depends on the order: in r²SCAN and on the same k-points, another state, with opposed spins and no net moment, has a gap that is 0.07 eV wider.", "A distortion to a lower symmetry shifts atoms by up to 0.04 Å, which is averaged out in the structure that is given.", "Without a U, the gap in r²SCAN of a compound with moments on an open d shell can be several times too narrow.", "Spin–orbit coupling takes the ground state's largest spin moment from 0.52 to 0.03 μB."]}, "run_times": {"this_property": ["Our DFT code, r²SCAN single point with Bader charges (16 atoms, 108 k-points, spin-polarised): 46 s on 4 vCPUs (AMD EPYC)."]}}